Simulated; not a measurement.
{"formula": "Pt5Se4", "space_group": "P2_1/c", "property": "dilute substitutional solute", "of": {"solute": "Ba"}, "method": {"name": "r²SCAN supercell, relaxed in a fixed cell and corrected for its strain", "program": "dft", "known_error": "In pure non-magnetic metals, plain r²SCAN missed 22 measured heats of solution by 0.13 eV on average and up to 0.5, 32 changes of volume by 0.6 Å³ and up to 3.8, with transition metals' the worst, and 18 bindings with a vacancy by 0.07 eV and up to 0.2, and all three heats at saturation were 0.3 to 0.7 eV too high; no compound was checked."}, "notes": ["One atom of Ba took the place of one of Se or Pt in a supercell of 72 atoms that repeats every 11.4 Å, and the atoms were relaxed in the fixed cell. Each of five unlike sites was calculated.", "An element's sites are numbered in the order in which the structure lists them.", "The values leave out spin–orbit coupling."], "values": {"replaces": "Se", "site": ["Se", "4e", 0.4861, 0.5399, 0.3559], "heat_of_solution_from_its_element_eV": -0.6, "chemical_potential_of_the_replaced_atom_for_that_heat_from_its_element_eV": -0.84, "heat_of_solution_at_saturation_eV": 3.33, "change_of_volume_Å3_per_solute_atom": 18.4}, "structure": {"cell": {"a": 6.622, "b": 4.648, "c": 11.21, "beta": 101.6}, "sites": [["Pt", "2a", 0, 0, 0], ["Pt", "4e", 0.2232, 0.1616, 0.673], ["Pt", "4e", 0.3315, 0.6684, 0.0023], ["Se", "4e", 0.0887, 0.135, 0.3622], ["Se", "4e", 0.4861, 0.5399, 0.3559]], "relaxed_in": "r²SCAN", "starting_structure": "a measured one from the Crystallography Open Database"}, "ground_state": {"method": "r²SCAN", "program": "dft", "energy_above_hull_meV_per_atom": 0, "magnetic_order": "none"}, "notes_on_the_results": {"notes": ["Its heat of solution on Se2 is −0.60 eV, counted from bcc Ba (space group Im-3m), so dissolving it gives off heat. That is for the growth of the host that favours the solute most, with a chemical potential, counted from the element at 0 K, of −0.84 eV for Se, in equilibrium with elemental Pt. The heat would be −0.52 eV on Pt3, −0.36 eV on Pt1, 0.39 eV on Se1 and 0.41 eV on Pt2, in the growth that favours each. So those differences needn't be site preferences. The Ba prefers the site of Se2 to that of Pt3 by 0.29 eV where the host is grown poorest in Se, and the site of Pt3 to that of Se2 by 0.18 eV where it is poorest in Pt. At saturation the heat on Se2 is 3.33 eV, with chemical potentials, counted from the elements at 0 K, of −3.93 eV for Ba and −0.84 eV for Se, in equilibrium with elemental Pt and solid BaSe from the Materials Project. The higher the heat at saturation, the less dissolves.", "With the Ba on Se2, relaxing moves the nearest atoms: 4 Pt by 0.07 to 0.61 Å outwards. The Ba ends 0.46 Å off the site, and as nearest neighbours has 5 Pt at 2.85 to 3.27 Å and 3 Se at 3.13 to 3.41 Å. By the cell's stress and the host's bulk modulus, each atom of Ba would swell the crystal by 18.4 Å³, or 98% of a mean atom's volume. For the fixed cell's strain, 0.08 eV has been taken off its energy there. For a large misfit, larger cells changed the heats by up to 0.2 eV in our three tests, and may change them by more. This state has no moments, and no run started with one on the solute.", "On Pt3 the Ba would change the volume by +21.3 Å³, and has 3 Pt at 2.84 to 2.96 Å and 3 Se at 2.98 to 3.09 Å. On Pt1 it would change the volume by +21.4 Å³, and has 4 Pt at 2.80 to 2.95 Å and 2 Se at 3.00 Å. On Se1 it would change the volume by +18.9 Å³, and has 5 Pt at 2.84 to 3.32 Å and 2 Se at 3.19 to 3.26 Å. On Pt2 it would change the volume by +27.3 Å³, and has 2 Pt at 2.79 to 2.94 Å and 4 Se at 2.87 to 2.92 Å.", "No site between the atoms was calculated. Each cell was relaxed again after the Ba had been pushed 0.3 Å off its place, so that no symmetry could hold it. That gained no more than 0.02 eV. A lower form may still have been missed. Zero-point motion and the entropy of vibrations are left out."]}, "run_times": {"this_property": ["Choice of a supercell: 3 s on 16 vCPUs (AMD EPYC).", "r²SCAN single point (18 atoms, 500 k-points): 55 s on 16 vCPUs (AMD EPYC).", "r²SCAN single point, 12 runs: from 35 s (18 atoms, 500 k-points) to 8.0 min (72 atoms, 5×5×5 k-mesh) on 16 vCPUs (AMD EPYC), summing to 53 min.", "r²SCAN relaxation in a fixed cell, 15 runs (72 atoms, 16 k-points): from 59 s (4 steps) to 3.5 min (8 steps) on 16 vCPUs (AMD EPYC), summing to 37 min.", "Together these used 24 vCPU-hours.", "Its runs, timed or not, include those on the perfect crystal, but not any shared ones behind its elements' energies and its competing phases."]}}